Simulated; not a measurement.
{"film": "amorphous Ga–Zn oxide (Ga:Zn = 1:1)", "defect": "one added H", "method": "Plane-wave PAW DFT in VASP 6.6.1, with the potentials In_d, Ga_d_GW, Zn, O and H, at 450 eV, in a periodic amorphous cell of about 72 metal atoms, made self-consistent at the one k-point (¼, ¼, ¼). Each run begins with a rough one in PBEsol, which in a charged cell gives a BRMIX warning, as it starts from neutral atoms. Every run is a single point at a structure that r²SCAN relaxed in our DFT code, in a cell that a learned potential had quenched. A defect's structure is a minimum from a search about one site. It needn't be the lowest there, nor its charge the stable one. The cell has one defect for about 100 O, and a uniform background cancels any charge. Its O are matched to the perfect film's by the least movement, which also names any vacant site, and a distance from the defect is from the nearest of that site and its H. r²SCAN and LAK are meta-GGAs, and HSE06 is a screened hybrid. A shift is a core electron's binding energy, as XPS sees it, less its element's mean in the perfect cell. An initial-state shift has no hole, and is that of the depth of r²SCAN's 1s level, for the metals too. A shift with the hole comes from the cost in total energy of taking an electron from one atom's O 1s, In 3d, Ga 2p or Zn 2p shell and out of the cell, while the valence electrons relax, without spin, and the atoms and the other core electrons are held. That cost less the 1s level's depth is set against its mean over eight O, or two atoms of that metal, drawn at random from the perfect cell, and the difference is added to the initial-state shift. A defect's cell is aligned with the perfect one on the levels of the half of the atoms that lie furthest from the defect. The atoms described are any hydroxyl's O, the nearest metal to any H on metal and, where electrons are trapped, the nearby metal or pair of metals whose spheres gain most s electrons in r²SCAN. Beside an H, those must also match the metals that hold the electrons in our DFT code. If that leaves no O or no metal, the most changed one is added, which is that within 4 Å whose 1s level the defect moves most, up or down. In, Ga and Zn count as bonded to O within 2.65, 2.35 and 2.5 Å, and to H within 2.45, 2.2 and 2.25, and H to O within 1.3.", "film's_making": "The film is modelled by 8 cubic, periodic and stoichiometric cells of 162 atoms, with no surface and no hydrogen of their own. A learned potential cooled each from a melt, at 10 K/ps from 1,900 to 700 K, at no pressure. r²SCAN relaxed the cells to zero pressure, though a cube keeps a shear stress of about 1 GPa, and aged them: it put a vacancy (neutral, and +2) or a proton at each O, or a hydride beside each metal atom, relaxed, undid that and relaxed again, and kept any form that was over 0.04 eV lower with no O–O or metal–metal bond. A wider search can still find lower ones. A sputtered or ALD film isn't made so, and its structure may differ.", "known_errors": "An initial-state shift can have the wrong sign beside a defect: in our first 450 or so defects, r²SCAN's hole added 0.4 to 1.0 eV at a hydroxyl, and took 0.3 to 1.0 eV from a metal with trapped electrons, 0.2 ± 0.1 from a hydride's metal and 0.1 ± 0.2 from an O beside a vacancy. Beside a charged defect that was alone, with no free carriers, the shifts would be roughly 0.2 eV higher for each positive charge and lower for each negative one, which can be 100% of them, and that isn't added. The few drawn atoms leave the zero of the shifts with a hole unsure by about 0.04 eV, or 8% of a shift of 0.5 eV. In five defects' cells, a cutoff of 600 eV or four k-points moved r²SCAN's shifts by at most 0.01 eV, or 2% of their mean size. Between gases, such shifts were within about 5% of those of PySCF with all electrons, though each metal had only two or three gases. No larger cell was tried, and no second code has repeated a film.", "lab_check": "Against hydroxyls' measured O 1s shifts in eight crystalline hydroxides and oxyhydroxides, r²SCAN's were 14% (0.16 eV) off on average, mostly too small, which passes our bar of 25%. LAK's and HSE06's were 12% off. In amorphous InGaZnO₄, ZnGa₂O₄ and ZnAl₂O₄, seven separations of O 1s from a metal's line, less the same in that metal's own oxide, were 92% (0.23 eV) off in r²SCAN, which misses that bar, though the sources themselves scatter by 0.1 to 0.3 eV. The shifts of metal–metal bonds in GaSe and InSe had the right sign and were 33% too small, but are too few for a test. No shift at a vacancy or a hydride was checked.", "series": "XPS shifts: added H atoms in amorphous Ga–Zn oxide (Ga:Zn = 1:1)", "cell": {"name": "cell 4, site 106", "atoms_with_no_defect": "Ga36 Zn36 O90", "side_Å": 12.64, "film's_density_g/cm³": 5.17}, "charge": "+1", "hydrogen_is": "a hydroxyl", "atoms_within_4_Å_of_the_defect_or_described_below,_by_their_numbers_in_this_cell,_xyz_in_Å": "H 162: 0.00 0.00 0.00; O 123: -0.09 -0.04 0.98; O 95: 0.33 0.36 -1.83; Zn 69: 0.97 -1.58 -1.64; Ga 0: -1.74 -1.05 1.43; Zn 50: -0.91 2.06 1.10; Zn 38: 1.66 -0.68 1.88; O 73: 2.30 -1.43 -0.08; O 156: -2.22 1.55 -0.26; Ga 6: 1.40 1.87 -1.58; O 104: 0.89 2.76 0.07; O 121: -0.87 -2.73 1.18; O 97: -1.94 0.71 2.54; O 126: -3.05 -1.26 0.23; Ga 23: -1.09 0.32 -3.17; O 93: -1.76 -1.39 -2.81; O 150: 0.06 -3.27 -1.67; Zn 58: -3.69 0.27 -0.68; Zn 57: 3.49 -0.54 -1.44; O 106: 2.39 0.77 2.89; O 91: 3.18 1.41 -1.70; O 129: 0.23 -1.22 3.71", "about_this_form": ["The film doesn't go back once this defect is undone, so its changes include a lasting rearrangement."], "atoms": [{"line": "O 1s of atom 123", "is": "a hydroxyl's O", "neighbours_(and_how_many_O_each_metal_has)": "Ga at 1.98 Å (5 O), Zn at 2.08 Å (5 O), Zn at 2.25 Å (5 O); H at 0.983 Å", "from_the_defect_Å": 0.98, "in_the_perfect_film": "Ga at 1.88 Å (5 O), Zn at 1.91 Å (4 O), Zn at 1.98 Å (5 O), Zn at 2.34 Å (5 O)", "moved_from_there_Å": 0.64, "initial-state_shift_in_r²SCAN_eV": 0.97, "of_which_the_change_from_the_perfect_film_eV": 1.16, "shift_with_the_hole_eV": {"r²SCAN": 1.41, "LAK": 1.54, "HSE06": 1.44}}, {"line": "Ga 2p of atom 0", "is": "the most changed metal within 4 Å", "neighbours": "O at 1.80, 1.91, 1.98, 2.03 and 2.09 Å; nearest metal Ga at 2.99 Å", "from_the_defect_Å": 2.48, "in_the_perfect_film": "O at 1.81, 1.88, 1.95, 2.01 and 2.07 Å; nearest metal Zn at 2.95 Å", "moved_from_there_Å": 0.22, "initial-state_shift_in_r²SCAN_eV": 0.35, "of_which_the_change_from_the_perfect_film_eV": 0.45, "shift_with_the_hole_eV": {"r²SCAN": 0.36, "LAK": 0.42, "HSE06": 0.35}}], "other_atoms_within_4_Å": {"columns": "the atom (and its neighbours), its distance from the defect in Å, its initial-state shift in r²SCAN, and the change in that from the perfect film, in eV", "rows": ["O 95 (Ga2Zn, was Ga2Zn2) 1.90 0.32 0.12", "Zn 69 (4 O, was 5 O) 2.48 0.27 0.24", "Zn 50 (5 O, was 4 O) 2.50 0.32 0.28", "Zn 38 (5 O) 2.60 0.45 0.28", "O 73 (GaZn3) 2.71 0.29 0.34", "O 156 (GaZn2) 2.72 -0.55 -0.07", "Ga 6 (4 O) 2.82 0.43 0.43", "O 104 (Ga2Zn2, was Ga2Zn) 2.90 0.84 0.41", "O 121 (Ga2Zn) 3.10 0.01 0.11", "O 97 (Ga3Zn, was Ga3) 3.27 0.82 0.53", "O 126 (GaZn2) 3.31 -0.57 0.04", "Ga 23 (5 O) 3.37 0.05 0.03", "O 93 (Ga2Zn) 3.60 -0.48 -0.01", "O 150 (Ga2Zn) 3.67 0.09 0.01", "Zn 58 (4 O) 3.76 -0.51 0.10", "Zn 57 (4 O) 3.81 0.08 0.19", "O 106 (GaZn2) 3.83 -0.14 -0.07", "O 91 (Ga2Zn) 3.87 0.27 0.12", "O 129 (GaZn3) 3.92 0.18 0.10"]}, "initial-state_shifts_in_r²SCAN_of_the_cell's_89_O_other_than_a_hydroxyl's": {"mean_change_from_the_perfect_film_of_the_12_within_4_Å_eV": 0.14, "greatest_eV": {"here": 1.07, "at_the_same_sites_in_the_perfect_film": 1.13}, "number_over_+0.8_eV": {"here": 4, "at_the_same_sites_in_the_perfect_film": 2}}, "rough_addition_to_the_shifts_beside_the_defect_if_it_were_alone,_with_no_background_or_free_carriers,_as_a_point_charge_in_the_film's_calculated_static_permittivity_eV": 0.25, "mean_seconds_for_one_hole_on_16_vCPUs,_with_the_last_two_starting_from_r²SCAN's_orbitals": {"the start in PBEsol": 286, "r²SCAN": 338, "LAK": 396, "HSE06": 2842}, "run_times": ["r²SCAN ground state, with core levels and field gradients, in VASP, 2 runs (162 to 163 atoms): 352 to 432 s each on 16 vCPUs (AMD EPYC).", "single points with a core hole in r²SCAN, then LAK, then HSE06, in VASP, 2 runs (163 atoms): 3,699 to 4,027 s each on 16 vCPUs (AMD EPYC).", "LAK ground state, with core levels and field gradients, in VASP (163 atoms): 805 s on 16 vCPUs (Intel Xeon).", "HSE06 ground state, with core levels and field gradients, in VASP (163 atoms): 3,874 s on 16 vCPUs (AMD EPYC)."]}